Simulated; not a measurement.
{"formula": "C22H36N4O12", "space_group": "P-1", "property": "electric field gradients and quadrupole couplings", "method": {"name": "r²SCAN+rVV10", "program": "dft", "known_error": "In our tests on 74 crystals, 83 quadrupole couplings of various elements lay typically 10% from the measured ones, and within 25% four times in five, though small ones can be far off."}, "notes": ["The gradients are for atoms at rest. Vzz is the tensor's principal value of largest size. A coupling is the size of eQVzz/h, for the isotope's tabulated quadrupole moment Q (Stone, IAEA, INDC(NDS)-0833, 2021). A site's number counts its element's sites in the structure's order.", "Our tests had no ²H, and no ¹⁴N in a molecule. Where water or a CH₃, NH₃ or NH₄ group turns, a measured coupling is an average, and can be far smaller.", "The remaining notes are on the crystal's structure and ground state.", "In a crystal of molecules, the gap in r²SCAN+rVV10 was typically 35 to 45% narrower than by G₀W₀ in our tests."], "caution": "Some of these results are doubtful; see the notes after them.", "structure": {"cell": {"a": 6.67, "b": 8.684, "c": 11.016, "alpha": 102.12, "beta": 90.93, "gamma": 92.61}, "sites": [["C", "2i", 0.0017, 0.3184, 0.1277], ["C", "2i", 0.075, 0.4998, 0.5407], ["C", "2i", 0.0961, 0.5311, 0.875], ["C", "2i", 0.0921, 0.0669, 0.6421], ["C", "2i", 0.1518, 0.3091, 0.207], ["C", "2i", 0.2441, 0.6195, 0.5569], ["C", "2i", 0.2447, 0.1585, 0.2151], ["C", "2i", 0.2844, 0.0822, 0.8382], ["C", "2i", 0.4241, 0.1902, 0.9316], ["C", "2i", 0.4271, 0.1968, 0.672], ["C", "2i", 0.4317, 0.6962, 0.236], ["H", "2i", 0.0449, 0.9543, 0.3104], ["H", "2i", 0.0563, 0.7873, 0.937], ["H", "2i", 0.0597, 0.1354, 0.5724], ["H", "2i", 0.0733, 0.4149, 0.6001], ["H", "2i", 0.1434, 0.0578, 0.881], ["H", "2i", 0.1563, 0.9559, 0.5995], ["H", "2i", 0.1664, 0.2692, 0.7718], ["H", "2i", 0.2086, 0.4144, 0.2717], ["H", "2i", 0.2903, 0.6762, 0.2792], ["H", "2i", 0.3075, 0.6819, 0.0591], ["H", "2i", 0.3054, 0.869, 0.15], ["H", "2i", 0.3527, 0.9714, 0.7982], ["H", "2i", 0.3536, 0.2998, 0.9712], ["H", "2i", 0.389, 0.2541, 0.5962], ["H", "2i", 0.4652, 0.1314, 1.0059], ["H", "2i", 0.4889, 0.6895, 0.6539], ["H", "2i", 0.4925, 0.0843, 0.6334], ["H", "2i", 0.4978, 0.5833, 0.2005], ["O", "2i", 0.0249, 0.406, 0.804], ["O", "2i", 0.1887, 0.0343, 0.1382], ["O", "2i", 0.2465, 0.5371, 0.9467], ["O", "2i", 0.2522, 0.7284, 0.5023], ["O", "2i", 0.3832, 0.5964, 0.6373], ["O", "2i", 0.3748, 0.1637, 0.3014], ["N", "2i", 0.2384, 0.161, 0.7336], ["N", "2i", 0.3888, 0.7673, 0.1276]], "relaxed_in": "r²SCAN+rVV10", "starting_structure": "a measured one from the Crystallography Open Database"}, "values": {"sites": {"C1": {"Vzz_1e21_V_per_m2": 3.44, "asymmetry": 0.44}, "C2": {"Vzz_1e21_V_per_m2": 3.49, "asymmetry": 0.52}, "C3": {"Vzz_1e21_V_per_m2": 3.68, "asymmetry": 0.26}, "C4": {"Vzz_1e21_V_per_m2": 3.82, "asymmetry": 0.08}, "C5": {"Vzz_1e21_V_per_m2": 3.41, "asymmetry": 0.44}, "C6": {"Vzz_1e21_V_per_m2": 3.53, "asymmetry": 0.78}, "C7": {"Vzz_1e21_V_per_m2": 3.68, "asymmetry": 0.27}, "C8": {"Vzz_1e21_V_per_m2": 3.61, "asymmetry": 0.37}, "C9": {"Vzz_1e21_V_per_m2": 3.33, "asymmetry": 0.45}, "C10": {"Vzz_1e21_V_per_m2": 3.56, "asymmetry": 0.26}, "C11": {"Vzz_1e21_V_per_m2": 3.6, "asymmetry": 0.45}, "H1": {"Vzz_1e21_V_per_m2": 2.73, "asymmetry": 0.07, "isotope": "2H", "quadrupole_coupling_size_MHz": 0.189, "highest_NQR_line_MHz": 0.145}, "H2": {"Vzz_1e21_V_per_m2": 2.79, "asymmetry": 0.03, "isotope": "2H", "quadrupole_coupling_size_MHz": 0.193, "highest_NQR_line_MHz": 0.146}, "H3": {"Vzz_1e21_V_per_m2": 2.73, "asymmetry": 0.11, "isotope": "2H", "quadrupole_coupling_size_MHz": 0.188, "highest_NQR_line_MHz": 0.146}, "H4": {"Vzz_1e21_V_per_m2": 2.81, "asymmetry": 0.04, "isotope": "2H", "quadrupole_coupling_size_MHz": 0.194, "highest_NQR_line_MHz": 0.148}, "H5": {"Vzz_1e21_V_per_m2": 2.56, "asymmetry": 0.06, "isotope": "2H", "quadrupole_coupling_size_MHz": 0.177, "highest_NQR_line_MHz": 0.136}, "H6": {"Vzz_1e21_V_per_m2": 2.59, "asymmetry": 0.09, "isotope": "2H", "quadrupole_coupling_size_MHz": 0.179, "highest_NQR_line_MHz": 0.138}, "H7": {"Vzz_1e21_V_per_m2": 1.32, "asymmetry": 0.02, "isotope": "2H", "quadrupole_coupling_size_MHz": 0.091, "highest_NQR_line_MHz": 0.069}, "H8": {"Vzz_1e21_V_per_m2": 2.86, "asymmetry": 0.03, "isotope": "2H", "quadrupole_coupling_size_MHz": 0.198, "highest_NQR_line_MHz": 0.15}, "H9": {"Vzz_1e21_V_per_m2": 2.65, "asymmetry": 0.06, "isotope": "2H", "quadrupole_coupling_size_MHz": 0.183, "highest_NQR_line_MHz": 0.14}, "H10": {"Vzz_1e21_V_per_m2": 1.8, "asymmetry": 0.05, "isotope": "2H", "quadrupole_coupling_size_MHz": 0.124, "highest_NQR_line_MHz": 0.095}, "H11": {"Vzz_1e21_V_per_m2": 2.05, "asymmetry": 0.04, "isotope": "2H", "quadrupole_coupling_size_MHz": 0.142, "highest_NQR_line_MHz": 0.108}, "H12": {"Vzz_1e21_V_per_m2": 2.56, "asymmetry": 0.08, "isotope": "2H", "quadrupole_coupling_size_MHz": 0.177, "highest_NQR_line_MHz": 0.136}, "H13": {"Vzz_1e21_V_per_m2": 2.52, "asymmetry": 0.06, "isotope": "2H", "quadrupole_coupling_size_MHz": 0.174, "highest_NQR_line_MHz": 0.133}, "H14": {"Vzz_1e21_V_per_m2": 2.71, "asymmetry": 0.07, "isotope": "2H", "quadrupole_coupling_size_MHz": 0.187, "highest_NQR_line_MHz": 0.144}, "H15": {"Vzz_1e21_V_per_m2": 2.76, "asymmetry": 0.05, "isotope": "2H", "quadrupole_coupling_size_MHz": 0.191, "highest_NQR_line_MHz": 0.145}, "H16": {"Vzz_1e21_V_per_m2": 1.79, "asymmetry": 0.18, "isotope": "2H", "quadrupole_coupling_size_MHz": 0.124, "highest_NQR_line_MHz": 0.098}, "H17": {"Vzz_1e21_V_per_m2": 2.59, "asymmetry": 0.07, "isotope": "2H", "quadrupole_coupling_size_MHz": 0.179, "highest_NQR_line_MHz": 0.137}, "H18": {"Vzz_1e21_V_per_m2": 2.6, "asymmetry": 0.06, "isotope": "2H", "quadrupole_coupling_size_MHz": 0.18, "highest_NQR_line_MHz": 0.137}, "O1": {"Vzz_1e21_V_per_m2": -11.7, "asymmetry": 0.73, "isotope": "17O", "quadrupole_coupling_size_MHz": 7.27, "highest_NQR_line_MHz": 2.01}, "O2": {"Vzz_1e21_V_per_m2": -12.4, "asymmetry": 0.58, "isotope": "17O", "quadrupole_coupling_size_MHz": 7.65, "highest_NQR_line_MHz": 2.17}, "O3": {"Vzz_1e21_V_per_m2": -13.0, "asymmetry": 0.47, "isotope": "17O", "quadrupole_coupling_size_MHz": 8.04, "highest_NQR_line_MHz": 2.32}, "O4": {"Vzz_1e21_V_per_m2": -14.7, "asymmetry": 0.1, "isotope": "17O", "quadrupole_coupling_size_MHz": 9.11, "highest_NQR_line_MHz": 2.73}, "O5": {"Vzz_1e21_V_per_m2": 11.9, "asymmetry": 0.16, "isotope": "17O", "quadrupole_coupling_size_MHz": 7.35, "highest_NQR_line_MHz": 2.19}, "O6": {"Vzz_1e21_V_per_m2": -12.9, "asymmetry": 0.51, "isotope": "17O", "quadrupole_coupling_size_MHz": 8.01, "highest_NQR_line_MHz": 2.29}, "N1": {"Vzz_1e21_V_per_m2": -4.06, "asymmetry": 0.09, "Vzz_axis": "towards a neighbouring H", "isotope": "14N", "quadrupole_coupling_size_MHz": 2.01, "highest_NQR_line_MHz": 1.55}, "N2": {"Vzz_1e21_V_per_m2": -3.49, "asymmetry": 0.86, "Vzz_axis": "at 44° to the line to its nearest atom, an H", "isotope": "14N", "quadrupole_coupling_size_MHz": 1.72, "highest_NQR_line_MHz": 1.66}}}, "ground_state": {"method": "r²SCAN+rVV10", "program": "dft", "energy_above_hull_meV_per_atom": 164, "magnetic_order": "none"}, "notes_on_the_results": {"notes": ["By Löwdin's projections, N1's p orbital along the axis of Vzz holds 1.40 electrons, and the two across it 1.21 each on average; N2's p orbital along the axis of Vzz holds 1.44 electrons, and the two across it 1.26 each on average. These counts move charge from anions to cations, so they compare only between sites with like neighbours, and to about 0.03 electron. In our tests an imbalance of under 0.2 electron followed the gradient poorly.", "Where the asymmetry is near 1, Vzz's sign and axis say little."]}, "run_times": {"this_property": ["r²SCAN+rVV10 single point with electric field gradients (74 atoms, 72 k-points): 38 s on 16 vCPUs (Intel Xeon).", "r²SCAN+rVV10 single point (74 atoms, 72 k-points): 42 s on 16 vCPUs (Intel Xeon).", "Together these used 21 vCPU-minutes."]}}